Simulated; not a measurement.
{"material": "amorphous Ni₆₇Ir₂₂Ta₁₁", "nominal_atomic_percent": {"Ir": 22.0, "Ni": 67.0, "Ta": 11.0}, "how_its_cells_were_made": "The learned potential PET-MAD-S 1.6 cooled 6 melts of about 99 atoms (starting temperature 1900 to 2200 K) at 15 to 17 K/ps, with its pressure corrected to DFT's, to 45% of their starting temperature, and then to 300 K in a few ps. VASP, in r²SCAN at one k-point, without spin, then relaxed each glass's atoms and volume at 0 K. So fast a quench leaves more disorder than a real glass has, and the composition may really crystallise or unmix.", "cell": "Number 5 of 5. One cell's values scatter about the glass's.", "atoms_in_the_cell": {"Ir": 23, "Ni": 69, "Ta": 11}, "structure": {"method": "A learned potential's quench, relaxed in r²SCAN by VASP.", "cubic_cell_side_angstrom": 10.824, "positions_angstrom": {"Ir": [[7.26, 6.43, 4.65], [8.99, 6.67, 2.83], [0.37, 6.12, 10.6], [5.17, 5.02, 5.29], [5.61, 9.11, 7.92], [8.99, 1.56, 0.33], [5.18, 8.3, 1.63], [10.62, 4.47, 1.77], [10.2, 1.91, 5.72], [6.26, 0.25, 4.34], [10.23, 7.89, 6.96], [8.74, 10.22, 2.05], [3.66, 2.06, 0.33], [6.81, 0.45, 8.82], [4.24, 4.88, 2.91], [0.47, 4.49, 6.12], [1.55, 9.43, 2.43], [4.92, 7.05, 9.28], [1.47, 3.57, 10.5], [7.98, 3.84, 1.29], [5.66, 4.72, 7.98], [3.1, 4.62, 6.76], [3.03, 7.28, 2.56]], "Ni": [[0.43, 3.09, 8.16], [7.78, 0.29, 6.45], [1.39, 4.93, 3.65], [1.27, 8.54, 0.13], [9.94, 8.2, 1.0], [7.19, 8.64, 3.41], [2.51, 0.94, 2.76], [10.02, 10.18, 6.24], [9.02, 5.96, 6.3], [2.72, 6.78, 10.16], [2.2, 5.37, 1.27], [3.58, 8.89, 10.6], [2.51, 3.26, 2.16], [9.04, 3.66, 7.42], [1.71, 6.76, 6.68], [4.25, 2.52, 6.94], [3.67, 8.99, 5.89], [0.01, 6.62, 4.78], [9.55, 2.41, 2.84], [4.26, 10.68, 1.19], [0.76, 0.7, 7.49], [4.47, 6.09, 0.84], [5.06, 7.22, 3.99], [10.8, 0.48, 3.04], [9.59, 7.71, 9.36], [0.63, 6.94, 2.36], [1.91, 10.17, 9.14], [3.79, 0.96, 4.97], [6.57, 6.07, 2.11], [3.21, 8.46, 8.23], [7.37, 4.33, 5.93], [6.83, 7.0, 7.07], [10.37, 5.62, 8.23], [6.65, 3.98, 3.41], [5.47, 3.74, 1.06], [8.33, 8.58, 5.52], [1.04, 7.69, 8.77], [8.81, 0.18, 4.37], [8.03, 5.51, 8.58], [7.52, 8.16, 1.08], [5.96, 9.5, 10.47], [3.11, 0.11, 7.13], [2.11, 0.13, 0.44], [9.78, 3.84, 10.01], [7.97, 2.35, 4.85], [1.79, 8.25, 4.61], [7.41, 1.62, 2.55], [3.24, 3.29, 4.52], [5.41, 0.39, 6.67], [0.37, 1.31, 9.85], [0.61, 1.98, 1.35], [3.0, 6.16, 4.79], [5.99, 8.85, 5.53], [4.26, 0.09, 9.41], [1.4, 9.22, 6.84], [6.85, 2.43, 7.24], [5.12, 2.34, 9.09], [10.7, 10.47, 0.61], [5.65, 2.58, 5.09], [1.78, 5.21, 8.64], [6.4, 5.48, 10.43], [6.2, 1.42, 0.32], [6.37, 10.41, 1.94], [4.36, 6.86, 6.85], [7.24, 7.64, 9.48], [8.24, 9.2, 7.85], [0.95, 2.58, 3.88], [1.89, 2.39, 6.27], [10.46, 9.84, 8.78]], "Ta": [[1.43, 0.12, 5.0], [10.16, 8.84, 3.77], [9.25, 1.32, 8.28], [4.88, 1.93, 2.78], [2.57, 1.9, 8.75], [8.44, 9.9, 10.29], [4.09, 9.66, 3.54], [8.7, 6.06, 0.25], [7.34, 3.28, 9.65], [3.9, 4.49, 9.86], [9.49, 4.42, 4.26]]}}, "density": {"method": "The volume that VASP's r²SCAN gave after the learned potential's quench.", "known_error": "Against 31 measured amorphous metals it was 3% high on average, and its root-mean-square error in a change was 9%.", "g_per_cm3": 13.7}, "resistivity": {"method": "Calculated by the Kubo–Greenwood formula, in r²SCAN without spin, by our plane-wave PAW DFT code, at 500 eV on a shifted 3×3×3 mesh. The formula's delta function is broadened to a half-width of 0.1 eV at 1/e of its height. The conductivity is averaged over the axes. The structure is VASP's relaxed one, with no thermal motion, so the temperature enters only by the Fermi function. Spin–orbit coupling, localisation beyond the cell, and a real sample's impurities, voids and surfaces are left out.", "known_error": "It narrowly missed our bar on 93 measured amorphous metals with under 40% of Mn, Fe and Co. It was about 10% low on average, and the root-mean-square error of the logarithm was 26% (32% among films), against 53% for one constant. By a split made afterwards, the 71 that are based on transition metals give 21% against 28%, with 83% of clearly different pairs in the right order, where our bar is 85%. All ten that measure over 300 µΩ cm came out at 0.4 to 0.7 of that. Only one of the 93 held nitrogen, and none was a boride or phosphide of an early transition metal.", "at_300_k_microohm_cm": 107.0, "at_other_broadenings_microohm_cm": {"0.05 eV": 105.0, "0.2 eV": 104.0, "0.4 eV": 104.0}, "notes_on_the_results": {"cautions": ["Among the checked alloys that were calculated at 100 to 200 µΩ cm, one constant did as well as this method (22%), so a small difference from another such alloy may not be real."]}}, "density_of_states": {"method": "Our sums over the same levels, in r²SCAN without spin, by our plane-wave PAW DFT code, each broadened by exp(−x²/s²) with s = 0.15 eV, and counting both spins.", "known_error": "It wasn't checked against measurements. A measured Sommerfeld coefficient is larger than the bare one, by the electrons' coupling to vibrations and spins.", "at_the_fermi_level_per_ev_and_atom": 1.2}, "run_times": ["r²SCAN ground state and Kubo–Greenwood sums in our DFT code (103 atoms): 285 s on 16 vCPUs (AMD EPYC)."]}